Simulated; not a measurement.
{"formula": "La3S4", "space_group": "I-43d", "property": "relaxed structure and ground state", "method": {"name": "rev-vdW-DF2", "program": "VASP 6.6.1", "in_general": "The crystal is relaxed with density functional theory in VASP, a plane-wave PAW code, using rev-vdW-DF2, a nonlocal van der Waals functional, with spin. DFT starts from a learned potential's guess (PET-MAD or PET-OMat) where that lies near the starting structure, and from the starting structure too where the guess goes far. A few collinear magnetic orders are tried wherever a moment survives, and the relaxation keeps the starting symmetry unless such an order lowers it. All this is at 0 K, for perfectly ordered crystals, without zero-point energy, spin–orbit coupling or a Hubbard U. VASP gives the energies, forces and stresses, and our own optimiser moves the atoms and the cell, with the stress corrected for the finite cutoff."}, "structure": {"cell": {"a": 8.688}, "sites": [["La", "12a", 0.375, 0, 0.25], ["S", "16c", 0.0757, 0.0757, 0.0757]], "relaxed_in": "rev-vdW-DF2", "starting_structure": "a measured one from the Crystallography Open Database", "before_relaxation": {"space_group": "I-43d", "cell": {"a": 8.73}, "sites": [["La", "12a", 0.375, 0, 0.25], ["S", "16c", 0.075, 0.075, 0.075]]}}, "values": {"volume_Å3_per_atom": 23.42, "density_g_per_cm3": 5.52, "formation_energy_eV_per_atom": -2.308, "band_gap_eV": 0.0, "magnetic_order": "none"}, "measured": ["Measured at an unlisted temperature: a = 8.730 Å (Bulletin de la Societe Chimique de France, page 30, 1969; COD 1539565). The relaxed volume is 1.4% smaller. In the measured cell, the relaxed fractional coordinates put every atom within 0.02 Å of its measured place."], "notes_on_the_results": {"notes": ["Relaxed La₃S₄: space group I-43d, 14 atoms in the primitive cell, 23.42 Å³ per atom, 5.52 g/cm³", "Neighbours: La has 8 S (4 at 2.94 and 4 at 3.08 Å). S has 6 La (3 at 2.94 and 3 at 3.08 Å).", "Formation energy: −2.308 eV per atom, from double hcp La (space group P6_3/mmc) and orthorhombic S₈ (space group Fddd).", "Magnetism: no moments. No lower state came from starting with parallel spins.", "Band gap (rev-vdW-DF2): none, so it is a metal. The density of states at the Fermi level, averaged over about 0.1 eV, is 0.97 per eV per atom."]}, "run_times": {"this_calculation": ["VASP, rev-vdW-DF2 single point, 4 runs (14 atoms): from 2.0 min (5×5×5 k-mesh, light settings) to 3.2 min (5×5×5 k-mesh, spin-polarised, light settings) on 16 vCPUs, summing to 10 min.", "The learned potential PET-OMat, finite-difference Hessian to precondition DFT's relaxation (14 atoms): 7 s on 4 vCPUs (AMD EPYC).", "VASP, rev-vdW-DF2 relaxation (14 atoms, 4×4×4 k-mesh, 4 steps): 5.0 min on 16 vCPUs (AMD EPYC).", "VASP, rev-vdW-DF2 single point with band energies (14 atoms, 6×6×6 k-mesh, bands at 32 k-points): 4.8 min on 16 vCPUs (Intel Xeon).", "Together these used 5.3 vCPU-hours."]}}